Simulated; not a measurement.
{"formula": "Ni14ZnSn", "space_group": "P4/mmm", "property": "magnetic ground state among collinear orders", "method": {"name": "r²SCAN", "program": "dft", "known_error": "On metals of V to Ni other than oxides and halides in our tests, it told rightly whether a magnet has a net moment or is an antiferromagnet in 82 of 96, made strong magnets' net moments 14% too large on average, and gave moments to 13 of 22 that have no magnetic order. Its competing phases and elements may have used any of our builds. Put on one zero, their energies agreed within 0.13 meV per atom in nine of ten, but about one magnetic run in fifty ended in another state."}, "notes": ["The moments are spins alone, and a site's is that within a sphere whose radius is about 0.4 of its atom's shortest bond.", "A label such as Ni1 counts that element's sites, in the structure's order.", "The values with spin–orbit coupling rest on a further run, with no atom moved and the spins started along c. All the others leave it out.", "Moments that are too large can reverse the polarisation's sign, as they do in iron.", "In our tests r²SCAN made most magnetic metals' net moments too large, a few by over half. A weak moment can be several times too large, and even a large one may not be real."], "caution": "Some of these results are doubtful; see the notes after them.", "values": {"magnetic_order": "ferromagnetic", "kind_of_order_is_decided_in_this_method": true, "net_moment_μB_per_formula_unit": 8.47, "magnetisation_T": 0.55, "site_moments_μB": {"Ni1": 0.89, "Ni2": 0.94, "Ni3": 0.37, "Ni4": 0.78, "Ni5": 0.65, "Zn": -0.03}, "spin_polarisation_at_fermi_level_percent": -70, "with_spin_orbit": {"sizes_of_spin_moments_μB": {"Ni": {"from": 0.35, "to": 0.89}}, "net_spin_moment_μB_per_formula_unit": 8.04}, "without_it_on_the_same_k_points": {"sizes_of_spin_moments_μB": {"Ni": {"from": 0.35, "to": 0.89}}, "net_spin_moment_μB_per_formula_unit": 8.07}, "list_of_orders": [{"order": "parallel spins", "energy_meV_per_magnetic_atom": 0}, {"order": "spins opposed in all of the Ni5–Ni5 pairs at 3.72 Å (0.6 to 0.9 μB on only 6/7 of the Ni)", "energy_meV_per_magnetic_atom": 5.9}, {"order": "no moments", "energy_meV_per_magnetic_atom": 74}]}, "structure": {"cell": {"a": 5.029, "c": 7.09}, "sites": [["Ni", "1a", 0, 0, 0], ["Ni", "1c", 0.5, 0.5, 0], ["Ni", "2e", 0, 0.5, 0.5], ["Ni", "2f", 0, 0.5, 0], ["Ni", "8r", 0.246, 0.246, 0.2375], ["Zn", "1b", 0, 0, 0.5], ["Sn", "1d", 0.5, 0.5, 0.5]], "relaxed_in": "r²SCAN", "starting_structure": "a calculated one from the Alexandria database"}, "ground_state": {"method": "r²SCAN", "program": "dft", "energy_above_hull_meV_per_atom": 36}, "notes_on_the_results": {"notes": ["By their coarse meshes of k-points, the list's energies can be several meV off.", "The polarisation is averaged over about 0.1 eV, and is negative since it favours the minority spin.", "This is the lowest state found from 12 collinear starts. The list's distances and energies, per magnetic atom, are from rougher runs with fewer k-points, on the structure relaxed from parallel spins. With the two compared states relaxed and with the full k-points, the best other state lies 5.8 meV per magnetic atom higher. The atoms that count as magnetic here are 6/7 of the Ni."]}}